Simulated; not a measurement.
{"step": "MoO(OH)Cl2* → MoOCl2* + OH*", "face": "hexagonal MoSi₂(10-11)", "about": "Part of a network of reactions for the thermal atomic layer deposition of MoSi2 on itself. The slab was cut from the crystal at rev-vdW-DF2's lattice (a = 4.612, c = 6.600 Å), and is 6.8 Å thick, with its lowest 45% of atoms held and Si outermost. In rev-vdW-DF2 it had the lowest surface energy, by only 0.7%, of 24 endings of 6 low-index faces that aren't polar, each in its smallest cell, at chemical potentials midway between those of the film's equilibria with its two neighbouring solids. In rev-vdW-DF2's tests of this slab with Cl, CO and an adatom, a finer k-mesh than the energies' moved an energy of adsorption by up to 0.02 eV (1.5%), a wider cell (where the site was the same) by 0.02 eV (1.3%), and more held layers by 0.03 eV (2.0%), where the percentages are of those energies' mean size. The solid MoSi2 of a cycle's reactions is the usual form, against which this one's static energy is +0.028 eV an atom in rev-vdW-DF2. The film is taken to be this form of the crystal, though it may grow in another, or be amorphous.", "method": "Plane-wave PAW DFT in our DFT code. rev-vdW-DF2 made the structures and vibrations, from starts that learned potentials proposed, and r²SCAN+rVV10, optB88-vdW and RPBE are single points on those structures. optB88-vdW is close kin to rev-vdW-DF2, so their agreement shows little, and RPBE has no dispersion, so it binds large fragments too weakly. A star marks what is adsorbed. Each fragment is alone in its cell on a clean face, where a film that grows is crowded and rough. Energies are electronic, with no zero-point energy unless they say so. The slab is Mo18Si42, with its lowest 27 atoms held, in a cell of 1.07 nm² by 22.5 Å, with a dipole correction. Its k-mesh is 2×2 shifted for structures and 3×3 for energies, which are extrapolated from a Gaussian smearing of 0.2 eV. Each energy had a search for lower electronic states. rev-vdW-DF2's also tested for a magnet, and the other methods have spin only where it found one. Wavenumbers are with the slab held still, so by the reduced mass the stretch of a bond to one of its atoms is too low, by up to about half where that atom is much the lighter. Reactants and products are each at their lowest found, and apart, from runs that aren't among those timed here. Atoms count as bonded within 1.22 times the sum of their covalent radii plus 0.1 Å, and hollows of different stacking aren't told apart.", "search": "The learned potential PET-MAD began 18 scans and 40 guesses with the bonds half made, and refined the lowest, which it also tried at 24 other places. Another learned potential climbed from 32 copies of the lowest tops. DFT tried 4 of the lowest paths, and a lower one may exist. Moves between sites and conformers are taken to be faster than the step. One calculator jumped between all these structures, which is the likely cause of any warning on its trajectory's energy.", "known_errors": ["Against 15 barriers of small molecules on Ru, Rh, Ir and NiAl, derived from measurements (three are those of functionals that match molecular beams, one of them RPBE), the mean absolute error was 0.41 eV (46% of the mean size) in rev-vdW-DF2, 0.50 (55%) in r²SCAN+rVV10, 0.35 (39%) in optB88-vdW and 0.16 (18%) in RPBE. On average rev-vdW-DF2 put the 7 from the gas 0.56 eV (77%) too low, the 5 splittings on the surface 0.29 eV (31%) too low and the 3 recombinations 0.28 eV (22%) too high. In rev-vdW-DF2, 29 differences between them of over 0.2 eV (0.87 on average) were 58% off, and 86% had the right sign. So rev-vdW-DF2 missed our pass mark (0.2 eV and 25%, with differences under 50% off and 85% right in sign). RPBE met it. Trends between faces are barely tested. No measured case had a halogen, a precursor or a large ligand, or was on Mo or a silicide.", "In all 26 whole reactions that were checked against tabulated enthalpies (of metal halides, carbonyls and RuO₄), all four methods put the way from the gaseous precursor to the film too far uphill, by a mean 1.6 to 1.9 eV a molecule (47% to 57% of the mean size). Their spread doesn't show this error, and how it's shared among the steps is unknown.", "A random 162 steps were searched again on PET-MAD alone, about three times as hard and from another seed. In rev-vdW-DF2 its top was over 0.1 eV lower (about 14% of a typical barrier) in 24, and that much higher in 11. Only 10 of the lower ones were converged saddles that lead to the products, and those were at most 0.5 eV lower.", "As a test of the program alone, VASP made r²SCAN+rVV10 single points on the same structures for 1099 steps of smaller fragments without spin. Its barriers differed from our DFT code's by a mean 0.004 eV (0.6% of their mean size), and by at most 0.03."], "outcome": "The top is a saddle that was converged on DFT's forces, with a negative curvature along its mode. DFT relaxations from its two sides gave the structures before and after it. Those could stop at 0.05 eV/Å, so either may be a shelf and no true minimum.", "top_above_the_reactants_eV": {"rev-vdW-DF2": 0.36, "r²SCAN+rVV10": 0.55, "optB88-vdW": 0.32, "RPBE": 0.3, "range": "0.25 eV, 65% of their mean size (0.23 eV without RPBE)"}, "reaction_energy_eV": {"rev-vdW-DF2": -0.89, "r²SCAN+rVV10": -0.89, "optB88-vdW": -0.91, "RPBE": -0.84, "range": "0.07 eV, 8% of their mean size (0.02 eV without RPBE)", "signs": "agree"}, "rates": {"about": "By transition-state theory, at kT/h over the highest in free energy of the top and the two sides, with no tunnelling, diffusion or count of equivalent paths. Where two fragments meet, a constant is per site, and is to be multiplied by both coverages. The adsorbate's atoms vibrate harmonically on a rigid slab, with imaginary modes and those under 50 cm⁻¹ raised to that, which understates the entropy of what is loosely bound.", "°C": [200, 300, 400], "forward": {"rev-vdW-DF2_zero_point_change_to_the_top_eV": -0.02, "rev-vdW-DF2_prefactor_over_the_top_at_300_°C_per_s": "5.8e+12", "log10_rate_constant_per_s": {"rev-vdW-DF2": [9.1, 9.8, 10.3], "r²SCAN+rVV10": [7.1, 8.1, 8.8], "optB88-vdW": [9.6, 10.1, 10.6], "RPBE": [9.7, 10.3, 10.7], "range": [2.6, 2.2, 1.9], "range_without_RPBE": [2.5, 2.0, 1.8]}}, "backward": {"rev-vdW-DF2_zero_point_change_to_the_top_eV": -0.03, "rev-vdW-DF2_prefactor_over_the_top_at_300_°C_per_s": "1.4e+13", "log10_rate_constant_per_s": {"rev-vdW-DF2": [0.1, 2.4, 4.0], "r²SCAN+rVV10": [-1.9, 0.8, 2.6], "optB88-vdW": [0.3, 2.6, 4.2], "RPBE": [1.1, 3.3, 4.7], "range": [3.0, 2.5, 2.1], "range_without_RPBE": [2.2, 1.8, 1.6]}}}, "in_rev-vdW-DF2": {"apart": {"MoO(OH)Cl2*": "Mo to 2 Mo and 2 Si; Cl to 1 Si; O to 1 Si; O to 1 Mo and 1 Si", "MoOCl2*": "Mo to 2 Mo and 3 Si; Cl to 1 Si; O to 1 Mo and 1 Si", "OH*": "O to 1 Mo and 1 Si"}, "along_the_path": {"before": {"eV_against_the_top_on_the_structures_mesh": -0.35, "parting_Mo1–O4_Å": 2.2, "bonded": "Mo to 2 Mo and 2 Si; O to 1 Si; O to 1 Mo and 1 Si"}, "top": {"eV_against_the_top_on_the_structures_mesh": 0.0, "parting_Mo1–O4_Å": 2.93, "bonded": "Mo to 2 Mo and 2 Si; O to 1 Si; O to 1 Mo and 1 Si"}, "after": {"eV_against_the_top_on_the_structures_mesh": -0.21, "parting_Mo1–O4_Å": 3.44, "bonded": "Mo to 2 Mo and 2 Si; Cl to 1 Si; O to 1 Si; O to 1 Mo and 1 Si"}}, "at_the_top": {"bonds_to_the_slab_Å": {"Mo1–Si(s)": [2.39, 2.92], "Mo1–Mo(s)": [2.71, 2.9], "O4–Si(s)": [1.68], "O6–Si(s)": [1.74], "O6–Mo(s)": [2.18]}, "own_bonds_Å": {"Mo1–Cl2": 2.38, "Mo1–Cl3": 2.41, "O4–H5": 0.98, "Mo1–O6": 1.98}, "bader_charge_e": -2.05, "bader_charges_e": {"Mo1": 1.14, "Cl2": -0.5, "Cl3": -0.54, "O4": -1.41, "H5": 0.58, "O6": -1.32}, "work_function_eV": {"clean": 5.07, "with_it": 5.61}, "d_band_centre_of_the_bonded_atoms_when_clean_eV": -0.19, "largest_move_of_a_slab_atom_Å": 0.42, "wavenumbers_cm-1": "55i 43 62 96 111 133 159 192 218 277 304 334 370 534 589 620 863 3423", "structure_Å": "Mo1 0.00 0.00 0.87; Cl2 0.66 1.71 2.38; Cl3 0.69 -1.55 2.58; O4 -1.94 -2.15 1.32; H5 -1.16 -2.39 1.87; O6 -1.83 0.69 0.53; Mo(s) 0.37 -1.09 -1.58; Mo(s) -1.02 1.77 -1.18; Si(s) 1.47 1.26 -0.53; Si(s) 2.48 -1.33 0.08; Si(s) -1.86 -2.37 -0.35; Si(s) -3.46 0.24 0.10"}}, "run_times": ["a search for a fragment's poses with the learned potential PET-MAD (66 atoms): 493 s on 16 vCPUs (AMD EPYC).", "a search for a step's saddles with the learned potential PET-MAD (66 atoms): 1,373 s on 16 vCPUs (Intel Xeon).", "rev-vdW-DF2 search for a saddle and its ends in our DFT code, with the learned potential PET-MAD choosing the steps, 2 runs (66 atoms): 300 to 1,584 s each on 16 vCPUs (AMD EPYC, Intel Xeon).", "rev-vdW-DF2 relaxation of a slab in our DFT code (60 atoms): 35 s on 16 vCPUs (Intel Xeon).", "rev-vdW-DF2 single point on a slab in our DFT code, with a search for lower electronic states, 3 runs (60 to 66 atoms): 17 to 202 s each on 16 vCPUs (AMD EPYC).", "r²SCAN+rVV10 single point on a slab in our DFT code, with a search for lower electronic states, 2 runs (60 to 66 atoms): 61 to 78 s each on 16 vCPUs (AMD EPYC).", "optB88-vdW single point on a slab in our DFT code, with a search for lower electronic states, 2 runs (60 to 66 atoms): 57 to 101 s each on 16 vCPUs (Intel Xeon).", "RPBE single point on a slab in our DFT code, with a search for lower electronic states, 2 runs (60 to 66 atoms): 34 to 35 s each on 16 vCPUs (AMD EPYC, Intel Xeon).", "searches for saddles and their ends with a learned potential, and not DFT (66 atoms): 39 s on one shared H100.", "rev-vdW-DF2 force constants of an adsorbate by finite differences in our DFT code (66 atoms): 294 s on 16 vCPUs (AMD EPYC)."]}